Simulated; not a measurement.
{"formula": "BaNi2Rh", "space_group": "Pmmn", "property": "relaxed structure and formation energy", "method": {"name": "r²SCAN", "program": "dft", "known_error": "On alloys and other crystals with few anions or none in our tests, it missed measured formation enthalpies by 0.05 eV per atom and volumes by 1.5% on average. Its competing phases and elements may have used any of our builds. Put on one zero, their energies agreed within 0.13 meV per atom in nine of ten, but about one magnetic run in fifty ended in another state."}, "notes": ["A learned potential took the relaxation's first steps, and DFT finished it. No distortion of lower symmetry was looked for, except any that an order of spins or orbitals brings, so the crystal may be unstable against one.", "The hull is built from a list of measured and predicted phases of these elements, in the same method. Most of those were relaxed by a learned potential and then loosely by DFT, which in a few left the potential's cell as it was.", "In our tests the cohesive energies of 22 transition metals missed by 0.4 eV per atom on average, and a compound carries its elements' errors in proportion.", "The states at the Fermi level are averaged over about 0.1 eV.", "The formation energy is relative to bcc Ba, ferromagnetic fcc Ni and fcc Rh."], "caution": "Some of these results are doubtful; see the notes after them.", "values": {"formation_energy_eV_per_atom": -0.054, "energy_above_hull_meV_per_atom": 58, "cohesive_energy_eV_per_atom": 4.25, "band_gap_eV": 0.0, "states_at_fermi_level_per_eV_per_atom": 0.65, "unenhanced_sommerfeld_coefficient_mJ_per_K2_per_mol_of_atoms": 1.52, "density_g_per_cm3": 7.17, "volume_Å3_per_atom": 20.69, "magnetic_order": "none", "kind_of_order_is_decided_in_this_method": false, "list_of_orders": [{"order": "spins opposed in all of the Ni–Rh pairs at 5.27 Å (0.7 μB on Ni and 0.7 μB on Rh)", "energy_meV_per_magnetic_atom": -2.2}, {"order": "parallel spins (0.6 μB on Ni and 0.6 μB on Rh)", "energy_meV_per_magnetic_atom": 0}, {"order": "no moments", "energy_meV_per_magnetic_atom": 2.4}], "dimensions_of_bonding": 3, "is_polar": false, "nearest_neighbours_Å": {"Ni–Rh": 2.4, "Ba–Ni": 3.0}, "neighbours": {"Ba": "8 Ni (2 at 3.00, 2 at 3.23 and 4 at 3.57 Å) and 4 Rh (2 at 3.48 and 2 at 3.60 Å)", "Ni": "3 Rh (1 at 2.40 and 2 at 2.44 Å), 3 Ni (2 at 2.47 and 1 at 2.49 Å) and 4 Ba (1 at 3.00, 1 at 3.23 and 2 at 3.57 Å)", "Rh": "6 Ni (2 at 2.40 and 4 at 2.44 Å) and 4 Ba (2 at 3.48 and 2 at 3.60 Å)"}, "lowest_mixture_of_other_formulas": [{"formula": "BaRh", "space_group": "R-3m", "share_of_atoms": 0.5, "formation_energy_eV_per_atom": -0.223, "structure_is_from": "Alexandria"}, {"formula": "Ni", "share_of_atoms": 0.5}], "energy_above_that_mixture_meV_per_atom": 58}, "structure": {"origin_choice": 2, "cell": {"a": 4.2, "b": 6.913, "c": 5.701}, "sites": [["Ba", "2a", 0.25, 0.25, 0.0981], ["Ni", "4e", 0.25, 0.0698, 0.5761], ["Rh", "2b", 0.25, 0.75, 0.4143]], "relaxed_in": "r²SCAN", "before_relaxation": {"source": "a calculated one from the Alexandria database", "space_group": "Pmmn", "origin_choice": 2, "cell": {"a": 4.252, "b": 6.964, "c": 5.787}, "sites": [["Ba", "2a", 0.25, 0.25, 0.1018], ["Ni", "4e", 0.25, 0.0689, 0.5806], ["Rh", "2b", 0.25, 0.75, 0.4094]]}}, "notes_on_the_results": {"notes": ["Another structure of this formula, one from Alexandria in space group R-3m, lies 12 meV per atom below the crystal. That structure has a formation energy of −0.066 eV per atom and 20.7 Å³ per atom, and is listed with 4 atoms in its primitive cell. On its own mesh of k-points, that structure's gap is zero in r²SCAN.", "The magnetic order is undecided, since the lowest states are too close to rank with confidence. One of them has a net moment of 1.4 μB per formula unit, and the values are for another.", "This is the lowest state found from 27 collinear starts. The list's distances and energies, per Ni or Rh atom, are from rougher runs with fewer k-points, on the structure relaxed from parallel spins. With the two compared states relaxed and with the full k-points, this state lies 1.9 meV per Ni or Rh atom below parallel spins."]}, "run_times": {"relaxation_and_ground_state": ["The learned potential PET-OMat, first guess at the structure, which DFT may not use (8 atoms): 9 s on 4 vCPUs (AMD EPYC).", "r²SCAN single point, 22 runs (8 atoms): from 5 s (200 k-points, light settings) to 65 s (200 k-points, spin-polarised, light settings) on 4 vCPUs, summing to 11 min.", "r²SCAN single point, 14 runs (spin-polarised): from 9 s (16 atoms, 96 k-points, light settings) to 22 s (16 atoms, 240 k-points) on 16 vCPUs, summing to 3.1 min.", "r²SCAN relaxation, 2 runs (8 atoms): 5 s (224 k-points, 5 steps) and 28 s (240 k-points, spin-polarised, 6 steps) on 16 vCPUs.", "r²SCAN single point with band energies (8 atoms, 280 k-points, bands at 246 k-points): 9 s on 16 vCPUs (AMD EPYC).", "Together these used 1.8 vCPU-hours."]}}